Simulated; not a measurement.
{"formula": "Li6AsS5At", "space_group": "P1", "property": "refractive index and optical absorption", "method": {"name": "r²SCAN with spin–orbit coupling, by independent particles, with the shift that would give HSE06's gap without the coupling, and without excitons, local fields or phonons", "program": "dft", "known_error": "In our tests it missed 15 measured gaps of compounds of Tl, Pb or Bi by 0.4 eV on average, mostly too low, and eight refractive indices were 4% too high."}, "notes": ["Each transition is smeared by 0.1 eV, which limits how well an onset is placed.", "The remaining notes are on the crystal's structure and ground state.", "Nearly all the compounds of At from which the hull is built are copies of like elements' compounds, so a missing competing phase is likelier than usual.", "Spin–orbit coupling, left out unless a result names it, is strong in At. In our r²SCAN tests it raised four astatides' formation energies by 0.2 eV per At atom, lowered KAtF₄'s by as much, and narrowed the astatides' gaps by up to 0.9 eV.", "The gap in r²SCAN is typically 20 to 30% too narrow, by our tests.", "With spin–orbit coupling a gap in r²SCAN is usually too narrow, so it needn't be nearer the real one than the gap without."], "caution": "Some of these results are doubtful; see the notes after them.", "structure": {"cell": {"a": 7.22, "b": 7.283, "c": 7.275, "alpha": 60.8, "beta": 60.71, "gamma": 60.24}, "sites": [["Li", "1a", 0, 0, 0], ["Li", "1a", 0.0046, 0.5397, 0.6105], ["Li", "1a", 0.4836, 0.5571, 0.6197], ["Li", "1a", 0.4902, 0.1467, 0.0083], ["Li", "1a", 0.6214, 0.5331, 0.0196], ["Li", "1a", 0.9863, 0.179, 0.4768], ["As", "1a", 0.5263, 0.0639, 0.5312], ["S", "1a", 0.3937, 0.9521, 0.4078], ["S", "1a", 0.408, 0.4273, 0.4147], ["S", "1a", 0.4062, 0.9387, 0.8929], ["S", "1a", 0.7721, 0.3179, 0.7842], ["S", "1a", 0.8921, 0.9425, 0.4037], ["At", "1a", 0.0354, 0.5556, 0.0194]], "relaxed_in": "r²SCAN", "starting_structure": "a guess, made by putting other elements into another crystal's structure, with its cell estimated from like compounds, by learned potentials and a fit to DFT's volumes"}, "values": {"refractive_index_at_long_wavelengths": 2.06, "electronic_permittivity": 4.26, "refractive_index_at_589_nm": 2.15, "refractive_index_at_589_nm_by_polarisation": {"at 27° from b": 2.14, "at 13° from c": 2.15, "at 29° from a": 2.16}, "birefringence_at_long_wavelengths": 0.016, "birefringence_at_589_nm": 0.02, "abbe_number": null, "onset_of_direct_absorption_at_1_per_μm_eV": 3.2, "onset_above_band_gap_eV": 1.32, "onset_of_direct_absorption_at_10_per_μm_eV": 4.08, "direct_absorption_at_589_nm_per_μm": 0.27, "efficiency_of_an_ideal_solar_cell_0.5_μm_thick_by_direct_absorption_percent": 6.3}, "ground_state": {"method": "r²SCAN", "program": "dft", "energy_above_hull_meV_per_atom": 0, "magnetic_order": "none"}, "notes_on_the_results": {"notes": ["Every transition is moved up by 0.68 eV, which without the coupling would make the least direct gap 2.28 eV, as in HSE06. The coupling narrows r²SCAN's least direct gap by 0.40 eV, to 1.20 eV, which the shift makes 1.88 eV. It narrows r²SCAN's band gap by 0.40 eV, and the same change turns the 2.28 eV in HSE06 into 1.88 eV.", "Direct absorption that is under 1 per μm, but can still matter in a thick piece, begins at the least direct gap of 1.88 eV. The absorption at 589 nm is rough: near that height above the edge, a sum on this k-mesh without the coupling is up to 20% off the converged absorption. The absorption that is given below without the coupling is the converged one.", "Some polarisation reaches 1 per μm at 3.11 eV, and at 3.27 eV all of them do, a spread of 0.16 eV. The first polarisation lies at 9° from a and the last at 48° from c, 88° apart.", "Up to 9 eV, the mean ε₂, smoothed by 0.1 eV, has peaks of 2.5 at 4.9 eV, 5.6 at 6.4 eV and 8.1 at 7.4 eV.", "Light of 589 nm lies above the direct gap, so the index there is the real part of a complex one, which we haven't tested and which can change fast with the wavelength. The mean index rises by 0.0552 from 656 to 486 nm, for an Abbe number of 20.8, which doesn't count, since the crystal absorbs at or near those wavelengths.", "Sunlight (AM1.5G) offers 17.4 mA/cm² above the band gap of 1.88 eV, of which a film 500 nm thick on a mirror, with no reflection at its front, absorbs 4.4. With only the radiative loss of a perfect absorber with that gap, a film's efficiency would be 6.3%.", "Without the coupling, by the same functional and shift, absorption would reach 1 per μm at 3.34 eV, which is 1.06 eV above its band gap of 2.28 eV; the index at 589 nm would be 2.14; a film's efficiency would be 6.0%."]}, "run_times": {"this_property": ["r²SCAN single point (13 atoms, 48 k-points): 17 s on 4 vCPUs (Intel Xeon).", "HSE06 single point with band energies (13 atoms, 48 k-points, bands at 4 k-points): 64 s on 16 vCPUs (Intel Xeon).", "r²SCAN+SOC single point with band energies (13 atoms, 48 k-points, with a search for the band edges over many further k-points): 2.5 min on 16 vCPUs (Intel Xeon).", "r²SCAN+SOC single point with independent-particle optics (13 atoms, 108 k-points, 864-point k-mesh for the optics, 106 empty bands): 60 min on 16 vCPUs (Intel Xeon).", "r²SCAN single point with independent-particle optics (13 atoms, 108 k-points, 864-point k-mesh for the optics, 53 empty bands): 4.2 min on 16 vCPUs (Intel Xeon).", "r²SCAN single point with independent-particle optics (13 atoms, 4×4×4 k-mesh, 53 empty bands, k·p interpolation between the k-points): 22 min on 4 vCPUs (Intel Xeon).", "Together these used 20 vCPU-hours."]}}